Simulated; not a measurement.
{"formula": "CaFe4B4", "space_group": "P4_2/n", "property": "Bader charges", "method": {"name": "r²SCAN, with Bader's analysis of the density", "program": "our DFT code", "known_error": "In our tests on over 100 crystals, our DFT code's and VASP's mean charges of an element differed by 0.01 e in the median, and by about 0.3 e at most, in perchlorates, where our DFT code's match a calculation with all the electrons."}, "notes": ["A Bader charge is not an oxidation state: in a salt it's usually smaller, and in an alloy it also counts how the atoms share the space.", "Our own script averages the atoms' charges, and gives any maximum of the density on a bond between two like atoms of a non-metal or metalloid to those atoms.", "Electrons between the atoms, as in an electride, count as an atom's unless the density has a maximum there.", "The remaining notes are on the crystal's structure and ground state.", "r²SCAN puts the magnetic metals Cr, Fe and Co too low in energy beside many of their compounds, so one that has been made can seem unstable, most of all where that element is among its competing phases.", "r²SCAN can give a metal moments that are too large, or that the real one lacks, and can choose the wrong order."], "values": {"mean_charges_e": {"Ca": 1.39, "Fe": 0.31, "B": -0.65}, "mean_basin_volumes_Å3": {"Ca": 12.1, "Fe": 10.7, "B": 10.1}}, "structure": {"origin_choice": 2, "cell": {"a": 7.016, "c": 3.868}, "sites": [["Ca", "2a", 0.25, 0.25, 0.25], ["Fe", "8g", 0.1182, 0.6304, 0.1316], ["B", "8g", 0.0567, 0.9211, 0.1367]], "relaxed_in": "r²SCAN", "starting_structure": "a calculated one from the Alexandria database"}, "ground_state": {"method": "r²SCAN", "program": "our DFT code", "energy_above_hull_meV_per_atom": 37, "magnetic_order": "antiferromagnetic"}, "run_times": {"this_property": ["Our DFT code, r²SCAN single point with Bader charges (36 atoms, 256 k-points, spin-polarised): 88 s on 16 vCPUs (AMD EPYC)."]}}